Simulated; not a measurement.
{"formula": "La2Mg5Zn12", "space_group": "R-3m", "property": "electric field gradients and quadrupole couplings", "method": {"name": "r²SCAN", "program": "dft", "known_error": "In our tests on 74 crystals, 83 quadrupole couplings of various elements lay typically 10% from the measured ones, and within 25% four times in five, though small ones can be far off."}, "notes": ["The gradients are for atoms at rest. Vzz is the tensor's principal value of largest size. A coupling is the size of eQVzz/h, for the isotope's tabulated quadrupole moment Q (Stone, IAEA, INDC(NDS)-0833, 2021). A site's number counts its element's sites in the structure's order."], "structure": {"cell": {"a": 9.309, "c": 13.789}, "sites": [["La", "6c", 0, 0, 0.3431], ["Mg", "6c", 0, 0, 0.0998], ["Mg", "9d", 0.5, 0, 0.5], ["Zn", "18f", 0.2891, 0, 0], ["Zn", "18h", 0.16, 0.84, 0.4863]], "relaxed_in": "r²SCAN", "starting_structure": "a calculated one from the Alexandria database"}, "values": {"sites": {"La": {"Vzz_1e21_V_per_m2": -1.26, "asymmetry": 0.0, "Vzz_axis": "along c (towards a neighbouring Mg)", "isotope": "139La", "quadrupole_coupling_size_MHz": 6.25, "highest_NQR_line_MHz": 1.34}, "Mg1": {"Vzz_1e21_V_per_m2": null}, "Mg2": {"Vzz_1e21_V_per_m2": -0.58, "asymmetry": 0.28, "isotope": "25Mg", "quadrupole_coupling_size_MHz": 2.8, "highest_NQR_line_MHz": 0.826}, "Zn1": {"Vzz_1e21_V_per_m2": -3.06, "asymmetry": 0.12, "isotope": "67Zn", "quadrupole_coupling_size_MHz": 9.03, "highest_NQR_line_MHz": 2.7}, "Zn2": {"Vzz_1e21_V_per_m2": 2.61, "asymmetry": 0.31, "isotope": "67Zn", "quadrupole_coupling_size_MHz": 7.69, "highest_NQR_line_MHz": 2.26}}}, "ground_state": {"method": "r²SCAN", "program": "dft", "energy_above_hull_meV_per_atom": 32, "magnetic_order": "none"}, "notes_on_the_results": {"notes": ["In 10²¹ V/m², Vzz comes out as −0.18 (asymmetry 0.00) at Mg1. That isn't given as a value, since it changes much with the k-points.", "At Mg2, Zn1 and Zn2, a coarser mesh of k-points may change the gradient by up to a quarter, or by 0.04 × 10²¹ V/m² where it is small."]}, "run_times": {"this_property": ["r²SCAN single point with electric field gradients, 2 runs (19 atoms): 14 s (7×7×7 k-mesh) and 39 s (9×9×9 k-mesh) on 16 vCPUs (AMD EPYC)."]}}